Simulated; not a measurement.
{"formula": "Cs2RbIrCl6", "space_group": "Fm-3m", "property": "phonon spectrum", "method": {"name": "harmonic phonons by finite displacements in r²SCAN+rVV10", "program": "The DFT code for the forces and phonopy 4.13 for the interpolation, with our own scripts for the force constants and sums", "known_error": "In our tests of r²SCAN on insulators without moments, the highest optical frequency at Γ, without any longitudinal shift, was typically 1.3% from the measured one (91 crystals) and the entropy at 298 K 1.2% (62), with nine in ten within about 6 and 4%, but one soft polar mode was 30% too low."}, "notes": ["The force constants are from frozen waves at 6 distinct wavevectors, on a superlattice that is at least 21 Å across.", "The LO–TO splitting is from Born charges and ε∞ found by perturbation theory with r²SCAN.", "The sums over the modes are given whether or not the crystal survives to each temperature, and leave out anharmonicity and thermal expansion.", "An instability between the calculated wavevectors could be missed, as could a weak one to a uniform strain.", "The Debye temperature is that of a Debye spectrum with the same mean frequency, and can lie far from the usual one, which rests on the sound waves.", "The dispersion's lines are in the reciprocal axes of the conventional cell, and run from Γ up to the wave that doubles the primitive cell. A point with * is interpolated, which is least sure for the lowest branches, and can make a real mode imaginary. At ζ = 0 the longitudinal modes have their shift for that direction.", "The values leave out spin–orbit coupling.", "The remaining notes are on the crystal's structure and ground state.", "In our tests on compounds of Rh, Ir, Pd, Pt or Au with oxygen or a halogen, the gap in r²SCAN+rVV10 was typically 30 to 50% narrower than HSE06's, which may itself be too wide.", "With spin–orbit coupling a gap in r²SCAN+rVV10 is usually too narrow, so it needn't be nearer the real one than the gap without."], "structure": {"cell": {"a": 10.725}, "sites": [["Cs", "8c", 0.25, 0.25, 0.25], ["Rb", "4a", 0, 0, 0], ["Ir", "4b", 0.5, 0.5, 0.5], ["Cl", "24e", 0.2812, 0, 0]], "relaxed_in": "r²SCAN+rVV10", "starting_structure": "a calculated one from the Alexandria database"}, "values": {"has_imaginary_modes": false, "highest_frequency_cm-1": 351, "optical_frequencies_at_gamma_cm-1": [18, 18, 18, 42, 42, 42, 46, 46, 46, 105, 105, 105, 133, 133, 133, 145, 145, 145, 177, 177, 177, 317, 317, 317, 330, 330, 349], "frequencies_at_zone_boundary_cm-1": {"X": [22, 27, 27, 28, 28, 37, 42, 44, 44, 45, 45, 57, 108, 108, 110, 134, 134, 135, 142, 142, 150, 176, 176, 178, 317, 317, 317, 330, 333, 349], "L": [27, 27, 28, 37, 37, 42, 42, 43, 47, 56, 56, 66, 100, 100, 105, 132, 135, 135, 144, 144, 149, 173, 173, 176, 315, 315, 331, 332, 332, 351]}, "dispersion_cm-1": {"(ζ, 0, 0)": {"ζ = 0": [0, 0, 0, 18, 18, 18, 42, 42, 42, 46, 46, 59, 105, 105, 115, 133, 133, 133, 145, 145, 145, 177, 177, 177, 317, 317, 330, 330, 331, 349], "ζ = 1/2": [16, 16, 20, 26, 26, 40, 42, 43, 43, 45, 45, 73, 103, 107, 107, 134, 134, 134, 144, 144, 148, 175, 177, 177, 317, 317, 323, 330, 334, 350], "ζ = 1": [22, 27, 27, 28, 28, 37, 42, 44, 44, 45, 45, 57, 108, 108, 110, 134, 134, 135, 142, 142, 150, 176, 176, 178, 317, 317, 317, 330, 333, 349]}, "(ζ, ζ, 0)": {"ζ = 0": [0, 0, 0, 18, 18, 18, 42, 42, 42, 46, 46, 59, 105, 105, 115, 133, 133, 133, 145, 145, 145, 177, 177, 177, 317, 317, 330, 330, 331, 349], "ζ = 1/2": [24, 27, 27, 27, 40, 40, 41, 44, 46, 46, 56, 66, 99, 103, 108, 133, 134, 135, 144, 146, 146, 173, 176, 177, 315, 317, 325, 332, 333, 351], "ζ = 1": [22, 27, 27, 28, 28, 37, 42, 44, 44, 45, 45, 57, 108, 108, 110, 134, 134, 135, 142, 142, 150, 176, 176, 178, 317, 317, 317, 330, 333, 349]}, "(ζ, ζ, ζ)": {"ζ = 0": [0, 0, 0, 18, 18, 18, 42, 42, 42, 46, 46, 59, 105, 105, 115, 133, 133, 133, 145, 145, 145, 177, 177, 177, 317, 317, 330, 330, 331, 349], "ζ = 1/4*": [22, 22, 23, 28, 28, 33, 42, 42, 43, 51, 51, 61, 103, 103, 111, 133, 134, 134, 144, 144, 147, 175, 175, 177, 316, 316, 330, 331, 331, 350], "ζ = 1/2": [27, 27, 28, 37, 37, 42, 42, 43, 47, 56, 56, 66, 100, 100, 105, 132, 135, 135, 144, 144, 149, 173, 173, 176, 315, 315, 331, 332, 332, 351]}}, "density_of_states": {"bin_width_cm-1": 20, "percent_of_modes": [1, 18, 19, 2, 0, 10, 10, 10, 10, 0, 0, 0, 0, 0, 0, 7, 10, 3]}, "mean_frequency_cm-1": 137, "mean_frequency_by_element_cm-1": {"Cs": 42, "Rb": 102, "Ir": 148, "Cl": 173}, "debye_temperature_of_the_mean_frequency_K": 264, "widest_gap_cm-1": 137, "branch_groups": [{"branches": 12, "range_cm-1": [0, 73], "kinetic_energy_percent": {"Cs": 50, "Cl": 36, "Ir": 11}}, {"branches": 3, "range_cm-1": [99, 115], "kinetic_energy_percent": {"Rb": 83, "Cl": 12}}, {"branches": 3, "range_cm-1": [132, 135], "kinetic_energy_percent": {"Cl": 100}}, {"branches": 3, "range_cm-1": [142, 150], "kinetic_energy_percent": {"Cl": 100}}, {"branches": 3, "range_cm-1": [173, 178], "kinetic_energy_percent": {"Cl": 68, "Ir": 29}}, {"branches": 5, "range_cm-1": [315, 334], "kinetic_energy_percent": {"Cl": 86, "Ir": 13}}, {"branches": 1, "range_cm-1": [349, 351], "kinetic_energy_percent": {"Cl": 99}}], "zero_point_energy_meV_per_atom": 25.6, "vibrational_free_energy_meV_per_atom": {"50 K": 23, "100 K": 15, "200 K": -15, "298 K": -56, "600 K": -225, "1000 K": -508}, "vibrational_entropy_J_per_K_mol_atoms": {"50 K": 10.9, "100 K": 21.3, "200 K": 35.3, "298 K": 44.5, "600 K": 61.4, "1000 K": 74.1}, "isochoric_heat_capacity_J_per_K_mol_atoms": {"50 K": 12.1, "100 K": 17.9, "200 K": 22.3, "298 K": 23.6, "600 K": 24.6, "1000 K": 24.8}, "isochoric_specific_heat_at_298_K_J_per_g_K": 0.312, "mean_on_site_force_constant_N_per_m": {"Cs": 15, "Rb": 60, "Ir": 378, "Cl": 89}, "rms_displacement_along_one_axis_at_298_K_Å": {"Cs": 0.195, "Rb": 0.133, "Ir": 0.116, "Cl": 0.25}, "rms_displacement_along_one_axis_at_0_K_Å": {"Cs": 0.057, "Rb": 0.048, "Ir": 0.035, "Cl": 0.076}}, "ground_state": {"method": "r²SCAN+rVV10", "program": "dft", "energy_above_hull_meV_per_atom": 8, "magnetic_order": "none"}, "notes_on_the_results": {"notes": ["The optical frequencies at Γ are without the shift of the longitudinal modes, which takes none above the highest.", "The zone's boundary is listed only where a wave doubles the cell. The softest mode there has 100% of its kinetic energy on Cl, and moves the atoms mostly across the wavevector. Cl moves furthest."]}, "run_times": {"this_property": ["r²SCAN+rVV10 single point, 5 runs (10 atoms, 4×4×4 k-mesh): 17 to 38 s each on 4 vCPUs (Intel Xeon), summing to 2.6 min.", "r²SCAN+rVV10 single point, 20 runs: from 12 s (20 atoms, 32 k-points) to 52 s (40 atoms, 16 k-points) on 16 vCPUs (Intel Xeon), summing to 9.1 min.", "r²SCAN DFPT permittivity and Born charges with their ground state (10 atoms, 4×4×4 k-mesh, further k-points of its own for the field's response): 15 s on 16 vCPUs (Intel Xeon).", "phonopy, phonon spectrum and thermal properties from given force constants (10 atoms): 2 s on 4 vCPUs (Intel Xeon).", "phonopy, phonon density of states from given force constants (10 atoms): 2 s on 4 vCPUs (Intel Xeon).", "phonopy, phonon dispersion from given force constants (10 atoms): 1 s on 4 vCPUs (Intel Xeon).", "Together these used 2.7 vCPU-hours."]}}